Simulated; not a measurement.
{"formula": "GdVB4", "space_group": "Pbam", "property": "Mössbauer parameters", "of": {"nucleus": "155Gd"}, "method": {"name": "r²SCAN", "program": "dft", "known_error": "In our tests its isomer shifts missed 17 measured ones by 0.02 mm/s on average, of a range of 0.7."}, "notes": ["The parameters are for atoms at rest. Velocities are for the γ ray of 86.5 keV. The coupling is eQVzz, for the ground level's tabulated quadrupole moment Q of +1270 mb (Stone, IAEA, INDC(NDS)-0833, 2021).", "The isomer shift is against a source in SmPd₃, from the density at the nucleus by a straight line that is fitted to the measured shifts of 17 sites. Thirteen of those sites are in closely related silicides, and none is in an oxide. In our tests on three metals, Vzz was 0.4 to 1.6 times the measured one.", "Spin–orbit coupling is left out, which can move the gradients at and beside Gd. In our tests it moved some heavy elements' by next to nothing, and Bi's in Bi₂Se₃ by over half.", "The gradients are those of the magnetic state, whose order, uneven filling of the orbitals or slight distortion can give a site a gradient or an asymmetry that the structure's symmetry forbids.", "Where the asymmetry is near 1, the signs and Vzz's axis say little.", "The remaining notes are on the crystal's structure and ground state.", "r²SCAN can choose the wrong magnetic order in a metal."], "caution": "The crystal's structure or ground state is in some doubt; see the notes after the results.", "values": {"sites": {"Gd": {"isomer_shift_mm_per_s": 0.47, "quadrupole_coupling_mm_per_s": -2.79, "Vzz_1e21_V_per_m2": -6.35, "asymmetry": 0.93, "Vzz_axis": "at 42° to its shortest bond (to B)"}}}, "structure": {"cell": {"a": 6.027, "b": 11.67, "c": 3.466}, "sites": [["Gd", "4g", 0.1235, 0.1515, 0], ["V", "4g", 0.1259, 0.4177, 0], ["B", "4h", 0.0236, 0.6911, 0.5], ["B", "4h", 0.114, 0.5469, 0.5], ["B", "4h", 0.1374, 0.9673, 0.5], ["B", "4h", 0.2162, 0.8149, 0.5]], "relaxed_in": "r²SCAN", "starting_structure": "a calculated one from the Materials Project"}, "ground_state": {"method": "r²SCAN", "program": "dft", "energy_above_hull_meV_per_atom": 7, "magnetic_order": "ferromagnetic", "kind_of_order_is_decided_in_this_method": false}, "notes_on_the_results": {"notes": ["No hyperfine field is given, since in our tests at Eu and Gd its contact part was 3 to 8 times the whole measured field.", "The remaining notes are on the crystal's structure and ground state.", "The magnetic order is undecided, since the lowest states are too close to rank with confidence."]}, "run_times": {"this_property": ["r²SCAN single point with electric field gradients, 2 runs (24 atoms, spin-polarised): 56 s (360 k-points) and 1.8 min (810 k-points) on 16 vCPUs (AMD EPYC)."]}}